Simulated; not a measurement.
{"formula": "NaAuO2", "space_group": "Cmcm", "property": "lattice thermal conductivity", "of": {"temperature_K": 300}, "method": {"name": "the phonons' Boltzmann equation with three-phonon, four-phonon and isotope scattering, and wave-like tunnelling between branches, on forces from r²SCAN", "program": "The DFT code, phono3py 4.13 and FourPhonon 1.3, with our own scripts for the force constants", "known_error": "In our test of r²SCAN near 300 K on 7 crystals with such strongly damped phonons, it was typically a factor of 1.4 from the measured value, and mostly too low."}, "notes": ["The crystal is taken as perfectly ordered, and any mixing of its elements on one kind of site, as in a solid solution, would usually lower the conductivity, and greatly if their masses differ widely.", "The conductivity is a mean over directions, for the perfect lattice as it is at 0 K, whether or not that survives to this temperature.", "The force constants were fitted to the forces in 140 randomly displaced supercells, with Born charges found by perturbation theory with r²SCAN.", "The strongest bonds set the cubic forces' share, which says little of a loosely held atom.", "The carriers' medians are weighted by the heat that each mode carries, and that of the free path needn't be the product of the other two. These medians follow whichever modes still carry the heat, so more scattering can raise them.", "The carriers' speed along a direction is only its part that way, and the figures that name no direction are of the mean.", "Branches are counted from the lowest at each wavevector.", "The phonons' mesh has 1,350 wavevectors, and a listed mode's share of the heat is that of all its equivalent wavevectors together. The modes nearest Γ also stand for the longer waves that the mesh misses, so their shares, and those of the lowest frequencies, depend on the mesh. The four-phonon rates are sampled at random, so the lifetime and share of a mode that is scattered mostly that way can be far off.", "Tunnelling between branches is in the conductivity, and is left out of the shares of the heat and of the medians.", "Wavevectors q are in the reciprocal axes of the conventional cell.", "The values leave out spin–orbit coupling.", "The remaining notes are on the crystal's structure and ground state.", "A real form can lie above another if it is made at high pressure or temperature. DFT can also misrank two forms, as r²SCAN puts rutile above anatase, and hcp Co above bcc.", "In our tests on compounds of Rh, Ir, Pd, Pt or Au with oxygen or a halogen, the gap in r²SCAN was typically 30 to 50% narrower than HSE06's, which may itself be too wide."], "caution": "Some of these results are doubtful; see the notes after them.", "structure": {"cell": {"a": 3.549, "b": 11.238, "c": 5.885}, "sites": [["Na", "4c", 0, 0.2163, 0.25], ["Au", "4c", 0, 0.4967, 0.25], ["O", "8f", 0, 0.3786, 0.5069]], "relaxed_in": "r²SCAN", "starting_structure": "a calculated one from the Materials Project"}, "values": {"conductivity_W_per_m_K": 5.9, "conductivity_by_axis_W_per_m_K": {"a": 2.0, "b": 2.7, "c": 13}, "isotopically_pure_conductivity_W_per_m_K": 5.9, "conductivity_in_100_nm_grains_W_per_m_K": 5.0, "conductivity_by_axis_within_one_100_nm_grain_W_per_m_K": {"a": 1.6, "b": 1.9, "c": 12}, "frequency_below_which_heat_is_carried_in_100_nm_grains_cm-1": {"50%": 85, "90%": 247}, "percent_of_heat_by_the_lowest_three_branches_in_100_nm_grains": 46, "lattice_thermal_diffusivity_mm2_per_s": 2.6, "isochoric_heat_capacity_MJ_per_m3_K": 2.3, "heat_carriers": {"median_free_path_nm": 11, "median_speed_km_per_s": 3.5, "median_lifetime_ps": 2.8, "percent_of_heat_capacity_that_carries_half_the_heat": 4.8}, "heat_carriers_along_the_best_direction": {"median_speed_km_per_s": 4.2, "median_lifetime_ps": 2.3, "percent_of_heat_capacity_that_carries_half_the_heat": 3.4}, "heat_carriers_along_the_worst_direction": {"median_speed_km_per_s": 1.2, "median_lifetime_ps": 7.1, "percent_of_heat_capacity_that_carries_half_the_heat": 1.2}, "frequency_below_which_heat_is_carried_cm-1": {"50%": 77, "90%": 235}, "percent_of_heat_by_frequency_cm-1": {"0 to 50": 37, "50 to 100": 22, "100 to 150": 17, "150 to 200": 11, "200 to 250": 6, "250 to 300": 3, "300 to 350": 0, "over 350": 5}, "percent_of_heat_by_branch": {"1": 11, "2": 17, "3": 23, "4": 15, "5": 2, "6": 1, "7 to 24": 30}, "modes_that_carry_the_most_heat": [{"branch": 3, "at": "q = (1/15, 0, 1/9)", "equivalent_wavevectors": 4, "frequency_cm-1": 38, "speed_km_per_s": 6.0, "lifetime_ps": 14, "percent_of_heat": 1.6}, {"branch": 3, "at": "q = (1/15, 1/5, 0)", "equivalent_wavevectors": 4, "frequency_cm-1": 27, "speed_km_per_s": 3.8, "lifetime_ps": 35, "percent_of_heat": 1.5}, {"branch": 3, "at": "q = (0, 1/5, 0)", "equivalent_wavevectors": 2, "frequency_cm-1": 25, "speed_km_per_s": 4.1, "lifetime_ps": 49, "percent_of_heat": 1.4}, {"branch": 2, "at": "q = (1/15, 0, 0)", "equivalent_wavevectors": 2, "frequency_cm-1": 7, "speed_km_per_s": 1.2, "lifetime_ps": 500, "percent_of_heat": 1.3}, {"branch": 3, "at": "q = (0, 0, 1/9)", "equivalent_wavevectors": 2, "frequency_cm-1": 38, "speed_km_per_s": 6.0, "lifetime_ps": 19, "percent_of_heat": 1.3}, {"branch": 2, "at": "q = (1/15, 1/5, 1/9)", "equivalent_wavevectors": 8, "frequency_cm-1": 26, "speed_km_per_s": 2.9, "lifetime_ps": 27, "percent_of_heat": 1.3}, {"branch": 3, "at": "q = (1/15, 1/5, 1/9)", "equivalent_wavevectors": 8, "frequency_cm-1": 41, "speed_km_per_s": 5.4, "lifetime_ps": 7.9, "percent_of_heat": 1.2}, {"branch": 3, "at": "q = (0, 1/5, 1/9)", "equivalent_wavevectors": 4, "frequency_cm-1": 41, "speed_km_per_s": 5.5, "lifetime_ps": 9.3, "percent_of_heat": 0.8}], "heat_capacity_weighted_anharmonic_linewidth_percent_of_frequency": 4.9, "cubic_forces_at_classical_thermal_displacements_percent_of_harmonic": 15, "four_phonon_percent_of_heat_carrying_phonons_scattering": 20, "tunnelling_percent_of_conductivity": 5}, "ground_state": {"method": "r²SCAN", "program": "dft", "energy_above_hull_meV_per_atom": 51, "magnetic_order": "none"}, "notes_on_the_results": {"notes": ["The conductivity would be 27% higher without four-phonon scattering, and 2% lower in the relaxation-time approximation.", "Our own correction for the longest sound waves, which phono3py's mesh samples poorly, gives 5% of the conductivity.", "The grains' walls are taken to scatter every phonon. The conductivity in grains includes 0.31 W/(m K) of tunnelling, which was calculated again with the walls' scattering added to the modes' widths. The values by axis within one grain include tunnelling.", "Tunnelling isn't calculated again for the mean values without four-phonon scattering and with one isotope of each element, but is held at 0.31 W/(m K).", "By the fitted force constants, the lowest optical mode at Γ is 79 cm⁻¹, moving the atoms mostly along a, with 100% of its kinetic energy on O; and the lowest mode of the waves that double the cell, at q = (0, 0, 1/2), is 23 cm⁻¹, moving the atoms mostly along a, with 74% of its kinetic energy on Au and 20% on O. Under 40 cm⁻¹ the fit can be off by tens of cm⁻¹, and can hide a weak instability. A mode can be low because its atoms are heavy, so these shares needn't show which atom is held most loosely.", "At 300 K its phonons are strongly damped. Heat then also shifts their frequencies, which is left out, and can change the value by a third or more.", "A separate calculation of its harmonic spectrum, by frozen waves, found no imaginary mode at its own wavevectors.", "The remaining notes are on the crystal's structure and ground state.", "The crystal lies 51 meV per atom above another structure of this formula, one built by analogy with a form of NaAuSe₂, in space group P2_1/c."]}, "run_times": {"this_property": ["Drawing of randomly displaced supercells: 1 s on 4 vCPUs (Intel Xeon).", "r²SCAN single point, 96 runs: from 12 s (24 atoms, 15 k-points) to 29 s (32 atoms, 18 k-points) on 4 vCPUs (AMD EPYC), summing to 33 min.", "r²SCAN single point, 48 runs: from 8 s (32 atoms, 20 k-points) to 20 s (40 atoms, 32 k-points) on 16 vCPUs (AMD EPYC), summing to 8.7 min.", "r²SCAN DFPT permittivity and Born charges with their ground state (8 atoms, 144 k-points, further k-points of its own for the field's response): 15 s on 16 vCPUs (AMD EPYC).", "phono3py and FourPhonon, phonon Boltzmann transport with three-phonon scattering and randomly sampled four-phonon processes, after a fit of force constants to given forces (8 atoms, 1,350 three-phonon q-points): 5.0 min on 16 vCPUs (AMD EPYC).", "Together these used 5.9 vCPU-hours."]}}